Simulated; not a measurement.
{"formula": "Hf2Ni2InBi", "space_group": "I-42d", "property": "infrared spectrum", "method": {"name": "r²SCAN, from the harmonic vibrations at Γ and the Born charges", "program": "dft", "known_error": "In our tests of r²SCAN on 200 measured infrared and Raman lines of 41 crystals, half of the frequencies were within 1.6% and nine in ten within 7%, soft ones worst, but no intensity was compared with a measurement."}, "notes": ["By symmetry, the optical modes are 2A1 + 4B1, seen in Raman spectra alone; 4B2 + 10E, seen in both Raman and infrared spectra; and 3A2, seen in neither.", "Only a few kinds of bond are examined in naming a mode's motion, so it may also stretch others.", "The lines are at their harmonic, transverse frequencies. Stability away from Γ wasn't calculated. Intensities are areas, averaged over directions and for a mole of the formula as it's written. A relative one has the largest as 100, and is null where symmetry forbids the line. Brackets give the direction of the field that is absorbed. Only the main shares of the kinetic energy are given.", "The values leave out spin–orbit coupling.", "The remaining notes are on the crystal's structure and ground state.", "Without spin–orbit coupling, the gap in r²SCAN of a compound of Pb, Bi or Po can be far wider than the real one, as it is in PbTe and Bi₂Te₃."], "structure": {"cell": {"a": 6.136, "c": 12.3}, "sites": [["Hf", "8c", 0, 0, 0.2438], ["Ni", "8d", 0.2511, 0.25, 0.125], ["In", "4a", 0, 0, 0], ["Bi", "4b", 0, 0, 0.5]], "relaxed_in": "r²SCAN", "starting_structure": "a calculated one from the Open Quantum Materials Database"}, "values": {"infrared_active_lines": 14, "strongest_line_cm-1": 216, "its_intensity_km_per_mol": 958, "total_intensity_km_per_mol": 1603, "highest_polar_longitudinal_frequency_cm-1": 240, "lines": [{"frequency_cm-1": 75, "symmetry": "B1", "relative_intensity": null, "raman_active": true, "kinetic_energy": "Hf 54%, Bi 35%"}, {"frequency_cm-1": 77, "symmetry": "E (⊥ c)", "relative_intensity": 0, "raman_active": true, "kinetic_energy": "Hf 49%, Bi 41%"}, {"frequency_cm-1": 80, "symmetry": "E (⊥ c)", "relative_intensity": 0, "raman_active": true, "kinetic_energy": "Hf 59%, Bi 22%, In 18%"}, {"frequency_cm-1": 88, "symmetry": "E (⊥ c)", "relative_intensity": 0, "raman_active": true, "kinetic_energy": "Hf 53%, In 25%, Bi 21%"}, {"frequency_cm-1": 114, "symmetry": "B2 (∥ c)", "relative_intensity": 0, "raman_active": true, "kinetic_energy": "Bi 65%, In 16%"}, {"frequency_cm-1": 121, "symmetry": "B1", "relative_intensity": null, "raman_active": true, "kinetic_energy": "Bi 50%, In 31%"}, {"frequency_cm-1": 126, "symmetry": "A2", "relative_intensity": null, "raman_active": false, "kinetic_energy": "Hf 99%"}, {"frequency_cm-1": 126, "symmetry": "A1", "relative_intensity": null, "raman_active": true, "kinetic_energy": "Hf 100%"}, {"frequency_cm-1": 143, "symmetry": "E (⊥ c)", "relative_intensity": 0, "raman_active": true, "kinetic_energy": "Hf 50%, Bi 27%, Ni 21%"}, {"frequency_cm-1": 148, "symmetry": "E (⊥ c)", "relative_intensity": 0, "raman_active": true, "kinetic_energy": "Hf 34%, In 30%, Ni 25%"}, {"frequency_cm-1": 155, "symmetry": "E (⊥ c)", "relative_intensity": 7, "raman_active": true, "kinetic_energy": "Hf 46%, In 35%, Bi 15%"}, {"frequency_cm-1": 163, "symmetry": "B2 (∥ c)", "relative_intensity": 5, "raman_active": true, "kinetic_energy": "In 54%, Hf 37%"}, {"frequency_cm-1": 174, "symmetry": "E (⊥ c)", "relative_intensity": 0, "raman_active": true, "kinetic_energy": "Hf 44%, In 34%, Bi 20%"}, {"frequency_cm-1": 180, "symmetry": "B1", "relative_intensity": null, "raman_active": true, "kinetic_energy": "In 48%, Hf 33%"}, {"frequency_cm-1": 205, "symmetry": "A1", "relative_intensity": null, "raman_active": true, "kinetic_energy": "Ni 100%", "motion": "stretches Ni–Bi"}, {"frequency_cm-1": 205, "symmetry": "A2", "relative_intensity": null, "raman_active": false, "kinetic_energy": "Ni 100%"}, {"frequency_cm-1": 209, "symmetry": "E (⊥ c)", "relative_intensity": 0, "raman_active": true, "kinetic_energy": "Ni 73%, In 16%"}, {"frequency_cm-1": 212, "symmetry": "E (⊥ c)", "relative_intensity": 4, "raman_active": true, "kinetic_energy": "Ni 74%", "motion": "stretches Ni–Bi"}, {"frequency_cm-1": 216, "symmetry": "B2 (∥ c)", "relative_intensity": 50, "raman_active": true, "kinetic_energy": "Ni 82%"}, {"frequency_cm-1": 216, "symmetry": "E (⊥ c)", "relative_intensity": 100, "raman_active": true, "kinetic_energy": "Ni 85%", "motion": "stretches Ni–Bi"}, {"frequency_cm-1": 226, "symmetry": "B2 (∥ c)", "relative_intensity": 1, "raman_active": true, "kinetic_energy": "Ni 90%", "motion": "stretches Ni–Bi"}, {"frequency_cm-1": 227, "symmetry": "B1", "relative_intensity": null, "raman_active": true, "kinetic_energy": "Ni 86%", "motion": "stretches Ni–Bi"}, {"frequency_cm-1": 228, "symmetry": "A2", "relative_intensity": null, "raman_active": false, "kinetic_energy": "Ni 100%", "motion": "stretches Ni–Bi"}]}, "ground_state": {"method": "r²SCAN", "program": "dft", "energy_above_hull_meV_per_atom": 0, "magnetic_order": "none"}, "notes_on_the_results": {"notes": ["The Born charges, as means over directions and each element's atoms, are 2.73 for Hf, −3.63 for Ni, 0.71 for In and 1.09 for Bi."]}, "run_times": {"this_property": ["r²SCAN DFPT Γ-point phonons, permittivity and Born charges with their ground state (12 atoms, 200 k-points, further k-points of its own for the field's response): 4.9 min on 16 vCPUs (Intel Xeon)."]}}